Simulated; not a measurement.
{"formula": "C4H9Li2MoNO9", "space_group": "C2/m", "property": "relaxed structure and formation energy", "method": {"name": "r²SCAN+U+rVV10 (U = 2.7 eV on Mo)", "program": "dft", "known_error": "On molecular and organic crystals with hydrogen in our tests, none with a Hubbard U, it put 14 formation energies 0.1 eV per atom below their measured enthalpies, and made volumes 5% too small, on average. Its competing phases and elements may have used any of our builds. Put on one zero, their energies agreed within 0.13 meV per atom in nine of ten, but about one magnetic run in fifty ended in another state."}, "notes": ["The hull is built from a list of measured and predicted phases of these elements, in the same method. Most of those were relaxed by a learned potential and then loosely by DFT, which in a few left the potential's cell as it was.", "The energies of the metals with a U, and of O₂, F₂ and Cl₂, each have a shift that is fitted to measured formation enthalpies.", "The formation energy leaves out zero-point energy, which matters with so much hydrogen, and in our tests those of compounds rich in N–H bonds lay 0.06 to 0.19 eV per atom below their measured enthalpies.", "An organic compound can lie far above the hull and still keep, since its bonds change only over high barriers.", "The groups are judged by their atoms' distances, and leave out bonds to metals.", "A label such as Li1 counts that element's sites, in the structure's order.", "Our list of phases has no other structure of this formula, so none was compared.", "In our tests on oxides, the gap in r²SCAN with a U missed measured ones by 0.5 eV on average, and was about as often too wide as too narrow."], "values": {"formation_energy_eV_per_atom": -1.148, "energy_above_hull_meV_per_atom": 104, "band_gap_eV": 4.13, "gap_is_direct": false, "least_direct_gap_eV": 4.14, "density_g_per_cm3": 2.34, "volume_Å3_per_atom": 8.86, "magnetic_order": "none", "covalent_groups_of_non_metals_per_formula_unit": {"C4H5NO4": 1, "H2O": 2}, "dimensions_of_bonding": 3, "is_polar": false, "nearest_neighbours_Å": {"O–H": 0.97, "N–H": 1.02, "C–H": 1.09, "C–O": 1.24, "Mo–O": 1.74, "Li–O": 2.07}, "neighbours": {"Li1": "6 O (2 at 2.07, 2 at 2.12 and 2 at 2.13 Å) [LiO₆ octahedron, angles 87 to 94°]", "Li2": "6 O (2 at 2.08, 2 at 2.09 and 2 at 2.24 Å) [LiO₆ octahedron, angles 81 to 101°]", "Mo": "5 O (2 at 1.74, 1 at 1.76 and 2 at 2.24 Å) and 1 N at 2.30 Å [MoO₅N octahedron, uneven bonds, angles 72 to 107°]", "C1": "2 H at 1.09 Å (106° apart), 1 N at 1.47 Å and 1 C at 1.51 Å (N–C–C 113°)", "C2": "2 O at 1.24 and 1.28 Å (124° apart) and 1 C at 1.51 Å", "O1 and O3": "1 Mo at 1.74 to 1.76 Å and 2 Li at 2.07 to 2.24 Å", "O2": "2 H at 0.97 and 0.98 Å (107° apart) and 2 Li at 2.08 and 2.12 Å (Li–O–Li 93°)", "O4": "1 C at 1.24 Å and 1 Li at 2.09 Å", "O5": "1 C at 1.28 Å and 1 Mo at 2.24 Å (C–O–Mo 120°)", "N": "1 H at 1.02 Å, 2 C at 1.47 Å (C–N–C 115°) and 1 Mo at 2.30 Å", "H1": "1 N at 1.02 Å, facing 1 O at 2.24 Å (N–H···O 147°)", "H2 and H5": "1 C at 1.09 Å", "H3": "1 O at 0.98 Å, facing 1 O at 1.74 Å (O–H···O 171°)", "H4": "1 O at 0.97 Å, facing 1 O at 1.94 Å (O–H···O 161°)"}, "shortest_distances_of_other_pairs_Å": {"Li–Li": 2.82, "Li–Mo": 3.45, "Mo–Mo": 3.76}, "lowest_mixture_of_other_formulas": [{"formula": "(NH4)2CO3·H2O", "space_group": "Pnma", "share_of_atoms": 0.327, "formation_energy_eV_per_atom": -0.868, "structure_is_from": "OQMD"}, {"formula": "H2O", "space_group": "R-3", "share_of_atoms": 0.231, "formation_energy_eV_per_atom": -1.085, "structure_is_from": "the Materials Project"}, {"formula": "Li2CO3", "space_group": "C2/c", "share_of_atoms": 0.231, "formation_energy_eV_per_atom": -2.077, "structure_is_from": "the Materials Project"}, {"formula": "MoO2", "space_group": "P4_2/mnm", "share_of_atoms": 0.115, "formation_energy_eV_per_atom": -2.067, "structure_is_from": "the Materials Project"}, {"formula": "C", "share_of_atoms": 0.096}], "energy_above_that_mixture_meV_per_atom": 104}, "structure": {"cell": {"a": 12.812, "b": 14.209, "c": 5.093, "beta": 96.19}, "sites": [["Li", "4g", 0, 0.0993, 0], ["Li", "4h", 0, 0.217, 0.5], ["Mo", "4i", 0.1475, 0, 0.5429], ["C", "8j", 0.1524, 0.4129, 0.6642], ["C", "8j", 0.1569, 0.3724, 0.3907], ["O", "4i", 0.0962, 0, 0.8489], ["O", "8j", 0.0935, 0.2073, 0.8594], ["O", "8j", 0.0956, 0.0975, 0.3682], ["O", "8j", 0.0932, 0.3104, 0.3095], ["O", "8j", 0.2302, 0.4031, 0.2623], ["N", "4i", 0.2867, 0, 0.2934], ["H", "4i", 0.2498, 0, 0.1054], ["H", "8j", 0.071, 0.4209, 0.7065], ["H", "8j", 0.0997, 0.2474, 1.018], ["H", "8j", 0.161, 0.1771, 0.8516], ["H", "8j", 0.1873, 0.3599, 0.8018]], "relaxed_in": "r²SCAN+U+rVV10 (U = 2.7 eV on Mo)", "before_relaxation": {"source": "a measured one from the Crystallography Open Database", "space_group": "C2/m", "cell": {"a": 13.003, "b": 14.435, "c": 5.151, "beta": 96.35}, "sites": [["Li", "4g", 0, 0.0987, 0], ["Li", "4h", 0, 0.2216, 0.5], ["Mo", "4i", 0.1486, 0, 0.5444], ["C", "8j", 0.1546, 0.4142, 0.6602], ["C", "8j", 0.1593, 0.3733, 0.3901], ["O", "4i", 0.097, 0, 0.8456], ["O", "8j", 0.0917, 0.2075, 0.8598], ["O", "8j", 0.0963, 0.0953, 0.3718], ["O", "8j", 0.0964, 0.3126, 0.3123], ["O", "8j", 0.2309, 0.4037, 0.2636], ["N", "4i", 0.2851, 0, 0.2977], ["H", "4i", 0.257, 0, 0.127], ["H", "8j", 0.083, 0.4269, 0.6842], ["H", "8j", 0.0954, 0.2406, 0.98], ["H", "8j", 0.14, 0.187, 0.859], ["H", "8j", 0.1807, 0.3689, 0.7905]]}}, "measured": ["Measured at an unlisted temperature: a = 13.003 Å, b = 14.435 Å, c = 5.151 Å and β = 96.35° (Deb et al., The journal of physical chemistry. A, 2010; COD 1502721). The relaxed volume is 4.1% smaller. In the measured cell, the relaxed fractional coordinates put every atom but H within 0.07 Å of its measured place, and every H within 0.32 Å. A measured place of H is often rough, above all where it was found with X-rays, which hardly see H and put it too near the atom that it is bonded to."], "notes_on_the_results": {"notes": ["DFT reaches this structure both by itself and after a learned potential has taken the relaxation's first steps. No distortion of lower symmetry was looked for, except any that an order of spins or orbitals brings, so the crystal may be unstable against one.", "Through its 6 O, Li1 shares edges with 3 Li, and corners with 4 Mo. Through its 6 O, Li2 shares edges with 2 Li, and corners with 2 Mo. Through its 5 O and 1 N, Mo shares corners with 6 Li. That count leaves out C.", "The formation energy is relative to bcc Li, Mo's fitted energy, graphite, O₂'s fitted energy, N₂ molecules and H₂ molecules.", "No moments survive from a start with parallel spins.", "Occupations of the d shells' natural orbitals, out of 1 for each spin, with U = 2.7 eV on Mo: Mo, 0.42, 0.41, 0.39 × 2, 0.37 in both spins.", "The band gap is indirect, from the zone-boundary point k = (0, 1, 0) to Γ. The least direct gap lies at a point near k = (0, 0.45, 0). Here k is in the reciprocal axes of the conventional cell."]}, "run_times": {"relaxation_and_ground_state": ["The learned potential PET-MAD, first guess at the structure, which DFT may not use (52 atoms): 21 s on 4 vCPUs (AMD EPYC).", "r²SCAN+U+rVV10 single point, 3 runs (52 atoms): from 8 s (24 k-points, spin-polarised) to 32 s (90 k-points) on 16 vCPUs, summing to 57 s.", "r²SCAN+U+rVV10 relaxation, 2 runs (52 atoms): 21 s (24 k-points, 8 steps) and 38 s (12 k-points, 10 steps) on 16 vCPUs (Intel Xeon).", "r²SCAN+U+rVV10 single point with band energies, 2 runs (52 atoms, 90 k-points): 28 s (bands at 31 k-points) and 36 s (bands at 79 k-points) on 16 vCPUs (Intel Xeon).", "Together these used 49 vCPU-minutes."]}}